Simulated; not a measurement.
{"formula": "La2Pd6Si", "space_group": "Immm", "property": "plasma frequency and Fermi velocity", "method": {"name": "r²SCAN", "program": "The DFT code and BoltzTraP2 26.3.1", "known_error": "In our tests on 28 metals, its plasma frequencies missed the measured ones by 13% in the median and were mostly too high, most of all in the magnets Fe and FeSn, at 1.7 and 2.6 times the measured."}, "notes": ["BoltzTraP2 interpolated the bands from 206 irreducible k-points. The sums over the Fermi surface are at 300 K, without spin–orbit coupling. The plasma frequency is Drude's, unscreened. All electrons are taken to have one mean free path λ, which isn't calculated. Correlations that make electrons heavier are left out."], "values": {"plasma_frequency_eV": 2.65, "rms_fermi_velocity_1e5_m_per_s": 4.55, "resistivity_times_mean_free_path_1e-16_ohm_m2": 36.5, "lowest_plasma_frequency_eV": 2.43, "highest_plasma_frequency_eV": 2.89, "resistivity_times_mean_free_path_along_best_axis_1e-16_ohm_m2": 27.0, "resistivity_times_mean_free_path_along_worst_axis_1e-16_ohm_m2": 54.5}, "structure": {"cell": {"a": 5.931, "b": 6.48, "c": 8.818}, "sites": [["La", "4i", 0, 0, 0.2389], ["Pd", "4j", 0.5, 0, 0.2718], ["Pd", "8n", 0.2398, 0.2825, 0], ["Si", "2b", 0, 0.5, 0.5]], "relaxed_in": "r²SCAN", "starting_structure": "a calculated one from the Alexandria database"}, "ground_state": {"method": "r²SCAN", "program": "dft", "energy_above_hull_meV_per_atom": 15, "magnetic_order": "none"}, "notes_on_the_results": {"notes": ["The plasma frequency is 2.89 eV along a, 2.60 along b and 2.43 along c, with a root mean square of 2.65. On their own k-mesh, these sums have 0.24 states per eV and atom at the Fermi level.", "The resistivity times λ is 27.0 × 10⁻¹⁶ Ω m² along a, 37.4 along b and 54.5 along c, with a harmonic mean of 36.5.", "The remaining notes are on the crystal's structure and ground state.", "The crystal lies 15 meV per atom above another structure of this formula, one built by analogy with a form of La₂Pd₆Be, in space group R-3m."]}, "run_times": {"this_property": ["r²SCAN single point with band energies (9 atoms, 288 k-points, bands at 95 k-points): 31 s on 4 vCPUs (AMD EPYC).", "r²SCAN single point with band energies, 2 runs (9 atoms, 288 k-points): 14 s (bands at 320 k-points) and 19 s (bands at 206 k-points) on 16 vCPUs (AMD EPYC).", "BoltzTraP2, band interpolation and Boltzmann transport, 2 runs (9 atoms, 5 bands): 5 s (95 irreducible k-points) and 5 s (206 irreducible k-points) on 4 vCPUs (Intel Xeon).", "Together these used 12 vCPU-minutes."]}}